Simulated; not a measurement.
{"conductor": "Al3Sc (L12)", "fault": "Al-rich antiphase boundary on (1 0 0), with the vector 1/2[1 -1 0]", "series": ["Planar faults in Al3Sc (L12)"], "method_of_the_energies": "Plane-wave PAW DFT in our DFT code, at 0 K, without vibrations or spin–orbit coupling. The periodic cell has 44 atoms, and two faults about 23 Å apart, which an inversion makes alike. r²SCAN relaxed its atoms (to 0.015 eV/Å, on a coarser mesh, and without the program's test for saddles) and its third vector. The energies are single points on a mesh of 728 k-points in the whole zone, in 2 layers along the normal, with a Gaussian smearing of 0.15 eV extrapolated to none, and with the search for lower electronic states on. Those in PBEsol and RPBE are on r²SCAN's structures, scaled evenly to each method's own bulk volume. The plane waves fade out smoothly around 450 eV in r²SCAN, 450 eV in PBEsol and 450 eV in RPBE. The fault's energy is the excess over the perfect crystal, on the same k-points in the plane, so that much of their error cancels. This fault is off the crystal's composition, so its energy depends on the chemical potential of Al. It's given at that of elemental Al, the highest possible, at which the compound needn't be stable. It rises by 1.92 J/m² for each eV by which that potential is lower.", "method_of_the_resistance": "Landauer transmission at zero bias between two semi-infinite perfect crystals, from plane-wave PAW DFT in our DFT code, in r²SCAN, PBEsol and LAK (the meta-GGA of Lebeda, Aschebrock and Kümmel), all on one structure. The junction's potential comes from a slab of 54 atoms, with about 15 Å or more of each crystal, k-points that span 38 Å or more, a Gaussian smearing of 0.1 eV and no search for lower electronic states. The program then solved that slab again with Fermi–Dirac occupations at 300 K, on k-points that it chose for an error of 2% in the resistance (324 inequivalent ones in r²SCAN, where the table of runs counts the first run's). Each crystal's potential comes from a bulk run of its own. The plane waves fade out smoothly around 330 eV in r²SCAN, 300 eV in PBEsol and 570 eV in LAK. The conductance per area, G, is averaged over the electrons' energies at 300 K, with the atoms at rest, and is summed over 1,622 inequivalent k-points in r²SCAN, which the program refined. With G₁ and G₂ the perfect crystals' ballistic conductances, the specific resistance is 1/G − (1/G₁ + 1/G₂)/2, a formula that takes the arriving electrons' directions to be randomised. 1 fΩ m² is 10⁻¹⁵ Ω m². The junction is one fault of the periodic cell, cut midway to the next on each side, and not relaxed again.", "structure_found_by": "The crystal above a plane was moved by the vector, which has a part along the normal, so that atomic layers are missing or doubled there. The plane's place was chosen to leave it Al-rich. r²SCAN relaxed that from a shaken start, in its smallest repeat. So it's the sharp fault, with no search for a wider or rebuilt one.", "tests": "For four faults in Cu, Ru and NiAl, a cell about 1.5 times as long, on finer meshes, changed the energy by under 1% and the resistance by under 3%. On 15 ordered grain boundaries in 11 conductors, 25 Å of each crystal in the slab changed the resistance by at most 0.5%. As a second code, SIESTA with TBtrans repeated 21 of our smaller general boundaries and faults in PBEsol, on the same structures and by the same formula. Of those, 9 had guests, and all were drawn at random. Our DFT code's whole resistance differed from SIESTA's by a median 0.9%, and by at most 19%.", "lab_check": "We found no usable measurement of the resistance of a boundary or fault in such a compound. On elemental metals' clean boundaries this method missed its lab check, as in earlier studies, since real polycrystals resisted up to several times as much. These energies haven't been compared with measurements.", "geometry": {"r²SCAN_lattice_constants_A": [4.087, 4.087, 4.087], "further_slide_as_it_relaxed_A": 0.0, "Al_atoms_beyond_the_formula's_per_nm2": 12.0}, "energy_at_the_chemical_potential_of_elemental_Al_J_m2": {"r²SCAN": 0.374, "PBEsol": 0.344, "RPBE": 0.312}, "resistance": {"r²SCAN": {"specific_resistance_fOhm_m2": 1.39, "conductance_per_fOhm_m2": 0.3214, "perfect_crystal's_ballistic_conductance_per_fOhm_m2": 0.581, "percent_of_channels_reflected": 44.7, "program's_estimate_of_the_k_sum's_error_in_the_conductance_percent": 1.2}, "PBEsol": {"specific_resistance_fOhm_m2": 1.38, "conductance_per_fOhm_m2": 0.3232, "perfect_crystal's_ballistic_conductance_per_fOhm_m2": 0.582, "percent_of_channels_reflected": 44.5, "program's_estimate_of_the_k_sum's_error_in_the_conductance_percent": 1.2}, "LAK": {"specific_resistance_fOhm_m2": 1.38, "conductance_per_fOhm_m2": 0.323, "perfect_crystal's_ballistic_conductance_per_fOhm_m2": 0.581, "percent_of_channels_reflected": 44.4, "program's_estimate_of_the_k_sum's_error_in_the_conductance_percent": 1.2}}, "its_range_across_methods_as_percent_of_their_mean": 1.1, "resistivity_that_one_such_fault_across_a_line_every_10_nm_would_add_uOhm_cm": {"r²SCAN": 13.9, "PBEsol": 13.8, "LAK": 13.8}, "copper_by_the_same_methods": {"of": "the mean of six asymmetric high-angle grain boundaries", "specific_resistance_fOhm_m2": {"r²SCAN": 0.185, "PBEsol": 0.184, "LAK": 0.19}, "this_one's_over_that": {"r²SCAN": 7.5, "PBEsol": 7.5, "LAK": 7.3}}, "the_fault": {"about": "In r²SCAN, against the perfect crystal with as many atoms, so that the excess volume and the changes in pairs include the change of composition. An atom is disturbed if its dozen or so nearest neighbours lie, as a root mean square, over 0.29 Å from their places on either side, where one of the wrong element counts as missing.", "repeat's_area_A2": 16.7, "excess_volume_A3_per_A2": 0.05, "disturbed_atoms_per_nm2": 24.0, "thickness_of_their_layer_A": 2.0, "change_in_pairs_within_3.49_A_per_nm2": {"Al–Al": 35.9, "Al–Sc": -35.9, "Sc–Sc": 0.0}, "shortest_distances_A": {"Al–Al": {"here": 2.82, "in_the_bulk": 2.89}, "Al–Sc": {"here": 2.88, "in_the_bulk": 2.89}, "Sc–Sc": {"here": 4.09, "in_the_bulk": 4.09}}, "roomiest_hole's_distance_to_its_atoms_A": {"here": 2.04, "in_the_bulk": 2.04}}, "structure": {"repeat_in_the_plane_A": [[4.0866, 0.0, 0.0], [0.0, 4.0866, 0.0]], "lower_crystal": {"fills_the_heights_below_A": -1.022, "vectors_A": [[-4.0866, 0.0, 0.0], [0.0, -4.0866, 0.0], [0.0, 0.0, 4.0866]], "atoms_A": [["Sc", 0.0, 0.0, 0.0], ["Al", -2.043, -2.043, 0.0], ["Al", 0.0, -2.043, 2.043], ["Al", -2.043, 0.0, 2.043]]}, "atoms_between_A": [["Sc", 0.0, 0.0, 0.0], ["Al", 2.043, 2.043, 0.0], ["Al", 2.045, -0.001, 2.045], ["Al", 0.001, 2.043, 2.047], ["Sc", 0.003, -0.001, 4.093], ["Al", 2.046, 2.042, 4.099], ["Al", 2.047, -0.002, 6.139], ["Al", 0.004, 2.041, 6.145], ["Sc", 0.005, -0.002, 8.181], ["Al", 2.049, 2.041, 8.211], ["Al", 2.054, -0.003, 10.271], ["Al", 0.008, 2.04, 10.282], ["Al", 2.063, 2.039, 12.242], ["Al", 0.017, 4.081, 12.254], ["Al", 0.022, 2.038, 14.314], ["Sc", 2.066, 4.081, 14.343], ["Al", 2.068, 2.037, 16.379], ["Al", 0.024, 4.081, 16.385], ["Al", 0.026, 2.037, 18.424], ["Sc", 2.069, 4.08, 18.431], ["Al", 2.071, 2.036, 20.476], ["Al", 0.028, 4.079, 20.478], ["Sc", 2.073, 4.079, 22.523], ["Al", 0.03, 2.035, 22.523]], "upper_crystal": {"fills_the_heights_above_A": 23.545, "vectors_A": [[-4.0866, 0.0, 0.0], [0.0, -4.0866, 0.0], [0.0, 0.0, 4.0866]], "atoms_A": [["Sc", 2.073, -0.008, 22.523], ["Al", 0.03, -2.051, 22.523], ["Al", 2.073, -2.051, 24.566], ["Al", 0.03, -0.008, 24.566]]}}, "run_times": ["r²SCAN relaxation of the bulk, in our DFT code, 2 runs (1 to 4 atoms): 5 to 6 s each on 16 vCPUs (AMD EPYC).", "r²SCAN relaxation of the faulted cell, in our DFT code (44 atoms): 10 s on one H200.", "r²SCAN single points of the grains' perfect crystals, in our DFT code, 2 runs (4 atoms): 7 to 12 s each on one H200.", "r²SCAN single point of the bicrystal, in our DFT code (44 atoms): 27 s on one H100.", "PBEsol relaxation of the bulk, in our DFT code, 2 runs (1 to 4 atoms): 5 to 6 s each on 16 vCPUs (AMD EPYC).", "PBEsol single point of the bicrystal, in our DFT code (44 atoms): 19 s on one H200.", "PBEsol single points of the grains' perfect crystals, in our DFT code (4 atoms): 13 s on one H200.", "RPBE relaxation of the bulk, in our DFT code, 2 runs (1 to 4 atoms): 6 s each on 16 vCPUs (AMD EPYC).", "RPBE single point of the bicrystal, in our DFT code (44 atoms): 18 s on one H200.", "RPBE single points of the grains' perfect crystals, in our DFT code (4 atoms): 19 s on one H200.", "r²SCAN single point of elemental Al, in our DFT code (1 atoms): 7 s on one H200.", "PBEsol single point of elemental Al, in our DFT code (1 atoms): 6 s on 16 vCPUs (AMD EPYC).", "RPBE single point of elemental Al, in our DFT code (1 atoms): 6 s on 16 vCPUs (AMD EPYC).", "r²SCAN transmission in our DFT code (54 atoms): 51 s on one H100.", "PBEsol transmission in our DFT code (54 atoms): 50 s on one H200.", "LAK transmission in our DFT code (54 atoms): 70 s on one H200."]}